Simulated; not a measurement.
{"material": "RuAl on InP(110)", "family": "semiconductors under one contact", "design": {"semiconductor": "InP", "face": "(110)", "contact": "RuAl"}, "name": "RuAl on InP(110)", "semiconductor": "InP", "semiconductor_face": "(110)", "contact": "RuAl", "contact_structure": "CsCl type", "contact_space_group": "Pm-3m", "spin": "none, so any magnetic order is left out", "terminating_element": null, "segregated_element": null, "method": "Periodic cells of alternating semiconductor and contact, each with two interfaces and its own orientation of the contact, which takes the strain. The learned potential PET-MAD chose each cell's endings and arrangement. Our DFT code then relaxed all but the semiconductor's middle in r²SCAN (PAW, 480 eV). A barrier joins r²SCAN's Fermi level to the bulk's HSE06 band edges through the electrostatic potential in that middle, with spin–orbit coupling in the valence edge. It and the interface energy are means of the cell's two interfaces. The interface energy is against the bulk semiconductor and the strained contact, whose strain energy is the learned potential's, at the chemical potentials given, which are in the middle of any range that is left free, and against the pure element for any added atoms. That with no reservoir has each cell at the potentials that favour it least, of those that the two crystals allow. A relaxation has settled once its forces are under 0.12 eV/Å and the next step promises under 0.03 eV, or once they are under 0.35 eV/Å and two steps have gained under 0.03 eV.", "check_against_measurements": {"summary": "The calculated electron barriers were compared with 84 published values, for cleanly laid metals and a few silicides on 16 semiconductors, and their difference between two semiconductors under one contact was 0.42 eV off (root mean square), or 0.38 eV without two partly finished cases. Diamond, SiC, GaN and ZnO were then set aside, as their barriers had been 0.6 to 1.2 eV off in separate checks of changing the contact, and on the other eleven it was 0.30 eV off, against 0.58 eV for predicting none, with barriers that were 0.16 eV too low on average, and nearly 0.4 eV on ZnS, ZnTe and CdTe. The difference between two contacts on one III–V crystal was worse than predicting none, and so was that between two nitrides or other such compounds on Si or Ge. On Ge, counting a later comparison, six of the seven contacts that were calculated under 0.35 eV measure 0.49 to 0.60. The ordered alloys, InAs, GaSb, AlSb, AlP, BP, BAs, BeTe, CdSe, the polar faces of CdS, compound contacts on any of these but Si and Ge, hole barriers, interface energies and the effect of changing the face are unchecked.", "properties": {"electron barrier": {"bar": "missed, with an error in a change of 0.42 eV, against a bar of 0.40 and 1.50 for predicting no change, once two partly finished cases are counted", "least_change_taken_as_resolved": "0.45 eV"}}, "failed": {"a barrier's change between two contacts on one III–V crystal": "an error in a change of 0.22 eV, against a bar of 0.40 and 0.17 for predicting no change", "a barrier's change between two nitrides or other such compounds on Si or Ge": "an error in a change of 0.36 eV, against a bar of 0.40 and 0.26 for predicting no change"}}, "notes": ["every interface is clean and at 0 K; the search lets the outer 3 to 4 Å of each crystal mix, which for a reactive metal can take up most or all of the contact, as that may be only 11 Å thick", "the search is short and can miss the lowest arrangement, and the barriers have no image lowering or band bending", "the k-mesh is shifted to leave out the zone's centre, so states at a band's very edge aren't sampled; a negative barrier means that the Fermi level lies in the band, and its size is rough", "VASP supplied the band edges' small steps from the k-mesh to the true extrema, and the spin–orbit shift"], "caution": "Some of these results are doubtful; see the notes after them.", "electron_barrier_eV": 0.43, "hole_barrier_eV": 0.91, "hse06_band_gap_eV": 1.34, "interface_energy_J_per_m2": 0.85, "interface_energy_with_no_reservoir_J_per_m2": 1.23, "values_are": "means over the cells", "cells_without_a_result": 0, "barrier_standard_error_eV": 0.08, "barrier_standard_error_is": "from the 0.14 eV by which such a contact's cells usually scatter", "chemical_potentials_against_the_elements_eV": {"In": -0.38, "P": -0.38, "Ru": -0.71, "Al": -0.71}, "cells": [{"contact_face": "(110)", "contact_strains_percent": [-1.0, -1.0], "area_angstrom2": 73.9, "formula": "Al39In36P42Ru42", "electron_barrier_eV": 0.28, "hole_barrier_eV": 1.05, "interface_energy_J_per_m2": 0.86, "rough_electron_barriers_at_the_semiconductors_upper_and_lower_faces_from_the_field_in_its_middle_eV": [0.14, 0.43], "k_mesh": [4, 4, 1], "largest_force_eV_per_angstrom": 0.084, "relaxation_settled": true, "thickest_mixed_layer_angstrom": 2.4, "contact_atoms": 81, "contact_atoms_over_3.6_angstrom_from_the_semiconductors": 47, "structure_from_the_learned_potential": {"lattice_angstrom": [[4.174, 5.904, 0.0], [-8.349, 5.904, 0.0], [3.76, -1.52, 40.769]], "species": ["Al", "Al", "Al", "Al", "Al", "Ru", "Al", "Ru", "Ru", "Ru", "Ru", "Ru", "P", "Al", "Al", "Al", "Al", "Al", "Ru", "Ru", "Ru", "Ru", "Ru", "Ru", "P", "P", "P", "Ru", "In", "In", "In", "P", "In", "P", "In", "In", "P", "P", "P", "In", "In", "In", "P", "In", "P", "P", "In", "P", "In", "In", "In", "In", "P", "P", "P", "In", "In", "In", "P", "P", "P", "In", "In", "In", "P", "P", "P", "In", "In", "In", "P", "P", "P", "In", "In", "In", "P", "P", "P", "In", "In", "In", "P", "P", "P", "P", "In", "P", "P", "In", "In", "In", "P", "In", "In", "P", "P", "P", "P", "Ru", "Ru", "Ru", "Ru", "Ru", "Al", "Al", "Al", "Al", "P", "P", "P", "Ru", "Ru", "Ru", "Ru", "Ru", "Al", "Ru", "Al", "Al", "Al", "Al", "Al", "Ru", "Al", "Ru", "Al", "Ru", "Al", "Ru", "Al", "Ru", "Al", "Ru", "Al", "Ru", "Al", "Ru", "Al", "Ru", "Al", "Ru", "Al", "Ru", "Al", "Ru", "Al", "Ru", "Al", "Ru", "Al", "Ru", "Al", "Ru", "Al", "Ru", "Al", "Ru", "Al"], "cartesian_positions_angstrom": [[-4.375, 3.564, -18.204], [-5.767, 7.546, -18.19], [1.2, 5.55, -18.152], [-1.592, 4.572, -18.152], [-0.197, 0.624, -18.12], [-0.877, 7.042, -18.132], [-2.98, 8.511, -18.118], [-5.066, 9.977, -18.122], [0.495, 3.082, -18.103], [-3.697, 6.044, -18.1], [-2.285, 2.104, -18.086], [-6.45, 5.082, -18.09], [-5.058, 5.55, -16.279], [-2.184, 6.612, -16.134], [1.897, 3.514, -16.103], [-0.844, 2.566, -16.08], [-3.785, 10.362, -16.041], [0.46, 7.631, -16.019], [-3.02, 4.198, -15.955], [-1.585, 9.195, -15.902], [-4.359, 7.84, -15.868], [-0.191, 5.085, -15.867], [-7.113, 6.877, -15.854], [2.566, 5.975, -15.82], [-1.541, 4.284, -14.237], [-0.216, 0.702, -14.11], [0.976, 5.925, -14.111], [-2.095, 2.122, -13.892], [-2.756, 8.184, -13.747], [-5.811, 7.786, -13.685], [-4.4, 3.895, -13.586], [-2.096, 1.705, -11.533], [0.128, 5.966, -11.541], [-2.16, 7.216, -11.48], [-0.06, 0.18, -11.467], [-4.195, 5.622, -11.378], [-6.168, 7.304, -11.283], [-4.136, 10.354, -9.481], [0.021, 4.484, -9.439], [-2.123, 8.779, -9.427], [-2.056, 3.005, -9.363], [2.111, 3.042, -9.346], [-4.21, 4.327, -9.233], [-4.151, 11.79, -7.326], [2.122, 7.37, -7.314], [-6.265, 7.403, -7.31], [0.013, 5.921, -7.306], [-2.103, 7.359, -7.304], [-4.198, 5.919, -7.264], [-2.087, 8.855, -5.218], [-6.262, 8.855, -5.218], [-2.087, 2.952, -5.218], [-4.174, 4.428, -5.218], [-4.174, 10.331, -5.218], [0.0, 4.428, -5.218], [-4.174, 5.904, -3.131], [-4.174, 11.807, -3.131], [0.0, 5.904, -3.131], [-2.087, 7.38, -3.131], [-6.262, 7.38, -3.131], [2.087, 7.38, -3.131], [-2.087, 8.855, -1.044], [-6.262, 8.855, -1.044], [-2.087, 2.952, -1.044], [-4.174, 4.428, -1.044], [-4.174, 10.331, -1.044], [0.0, 4.428, -1.044], [-4.174, 5.904, 1.044], [-8.349, 5.904, 1.044], [0.0, 5.904, 1.044], [-2.087, 7.38, 1.044], [-6.262, 7.38, 1.044], [2.087, 7.38, 1.044], [-2.087, 8.855, 3.131], [-6.262, 8.855, 3.131], [-2.087, 2.952, 3.131], [-4.174, 4.428, 3.131], [-4.174, 10.331, 3.131], [0.0, 4.428, 3.131], [-4.174, 5.904, 5.218], [-8.349, 5.904, 5.218], [0.0, 5.904, 5.218], [-2.087, 7.38, 5.218], [-6.262, 7.38, 5.218], [2.087, 7.38, 5.218], [-4.131, 10.362, 7.168], [-2.071, 8.913, 7.214], [-0.033, 4.202, 7.228], [-4.147, 4.418, 7.322], [-6.152, 8.833, 7.354], [-2.148, 2.757, 7.445], [0.02, 5.383, 9.414], [1.971, 7.008, 9.417], [-4.28, 11.216, 9.538], [-4.841, 5.468, 9.551], [-2.786, 8.59, 9.738], [-5.037, 8.277, 9.763], [-2.255, 6.439, 10.211], [-0.202, 2.225, 10.696], [-2.229, 10.272, 11.461], [-2.275, 1.656, 11.76], [-5.216, 9.477, 11.878], [-0.606, 6.298, 11.892], [-3.424, 5.315, 11.894], [-5.373, 6.842, 12.018], [-1.281, 3.955, 12.052], [0.049, 0.133, 12.105], [-2.804, 7.906, 12.139], [-4.146, 3.056, 12.163], [1.53, 5.314, 12.221], [1.077, 2.65, 12.452], [-6.9, 6.59, 13.981], [-1.312, 8.474, 13.959], [0.18, 4.425, 14.001], [-2.748, 3.502, 14.043], [2.842, 5.562, 14.082], [-3.411, 9.958, 14.046], [-4.096, 7.459, 14.111], [-1.992, 5.948, 14.1], [-4.826, 5.037, 14.148], [0.735, 6.978, 14.214], [-0.706, 2.065, 14.257], [-6.018, 8.992, 14.407], [-3.389, 5.497, 16.228], [-2.693, 7.959, 16.256], [0.781, 2.564, 16.281], [1.479, 5.019, 16.287], [-6.187, 4.532, 16.193], [-5.476, 6.984, 16.28], [-0.628, 6.478, 16.22], [-4.112, 3.049, 16.238], [-2.024, 1.571, 16.288], [-1.312, 4.029, 16.258], [-4.722, 9.483, 16.315], [-8.242, 6.032, 16.279], [-2.708, 3.542, 18.379], [-2.008, 5.998, 18.378], [-6.861, 6.498, 18.391], [-6.168, 8.961, 18.398], [-1.308, 8.459, 18.366], [-4.79, 5.016, 18.36], [0.079, 4.526, 18.383], [0.767, 6.979, 18.384], [2.876, 5.516, 18.398], [-0.614, 2.068, 18.402], [-4.084, 7.476, 18.389], [-3.365, 9.949, 18.416], [-2.017, 1.581, 20.513], [-1.314, 4.034, 20.504], [-6.167, 4.527, 20.524], [-5.482, 6.986, 20.519], [-0.606, 6.49, 20.511], [-4.102, 3.045, 20.489], [0.783, 2.568, 20.515], [1.487, 5.023, 20.493], [-4.78, 9.444, 20.525], [-8.252, 6.008, 20.506], [-3.401, 5.502, 20.508], [-2.698, 7.967, 20.502]]}, "structure_relaxed_in_r2scan": {"lattice_angstrom": [[4.174, 5.904, 0.0], [-8.349, 5.904, 0.0], [3.766, -1.546, 40.797]], "species": ["Al", "Al", "Al", "Al", "Al", "Ru", "Al", "Ru", "Ru", "Ru", "Ru", "Ru", "P", "Al", "Al", "Al", "Al", "Al", "Ru", "Ru", "Ru", "Ru", "Ru", "Ru", "P", "P", "P", "Ru", "In", "In", "In", "P", "In", "P", "In", "In", "P", "P", "P", "In", "In", "In", "P", "In", "P", "P", "In", "P", "In", "In", "In", "In", "P", "P", "P", "In", "In", "In", "P", "P", "P", "In", "In", "In", "P", "P", "P", "In", "In", "In", "P", "P", "P", "In", "In", "In", "P", "P", "P", "In", "In", "In", "P", "P", "P", "P", "In", "P", "P", "In", "In", "In", "P", "In", "In", "P", "P", "P", "P", "Ru", "Ru", "Ru", "Ru", "Ru", "Al", "Al", "Al", "Al", "P", "P", "P", "Ru", "Ru", "Ru", "Ru", "Ru", "Al", "Ru", "Al", "Al", "Al", "Al", "Al", "Ru", "Al", "Ru", "Al", "Ru", "Al", "Ru", "Al", "Ru", "Al", "Ru", "Al", "Ru", "Al", "Ru", "Al", "Ru", "Al", "Ru", "Al", "Ru", "Al", "Ru", "Al", "Ru", "Al", "Ru", "Al", "Ru", "Al", "Ru", "Al", "Ru", "Al", "Ru", "Al"], "cartesian_positions_angstrom": [[-4.377, 3.601, -18.203], [-5.772, 7.575, -18.195], [1.209, 5.583, -18.167], [-1.608, 4.603, -18.158], [-0.196, 0.651, -18.124], [-0.872, 7.079, -18.148], [-2.982, 8.549, -18.108], [-5.076, 10.005, -18.125], [0.484, 3.122, -18.126], [-3.689, 6.084, -18.112], [-2.292, 2.129, -18.091], [-6.456, 5.115, -18.102], [-5.046, 5.585, -16.306], [-2.182, 6.679, -16.143], [1.887, 3.524, -16.124], [-0.83, 2.562, -16.098], [-3.802, 10.379, -16.052], [0.457, 7.679, -15.997], [-3.019, 4.248, -15.957], [-1.591, 9.234, -15.911], [-4.372, 7.858, -15.882], [-0.187, 5.126, -15.92], [-7.112, 6.873, -15.862], [2.564, 6.0, -15.811], [-1.445, 4.237, -14.311], [-0.227, 0.713, -14.089], [0.948, 5.94, -14.128], [-2.119, 2.172, -13.858], [-2.803, 8.294, -13.729], [-5.855, 7.852, -13.683], [-4.397, 3.886, -13.576], [-2.119, 1.632, -11.533], [0.105, 5.901, -11.565], [-2.156, 7.206, -11.512], [-0.058, 0.129, -11.469], [-4.217, 5.642, -11.411], [-6.195, 7.311, -11.292], [-4.129, 10.324, -9.447], [0.002, 4.446, -9.429], [-2.109, 8.752, -9.433], [-2.078, 2.973, -9.384], [2.109, 3.026, -9.341], [-4.214, 4.334, -9.257], [-4.156, 11.789, -7.332], [2.11, 7.368, -7.311], [-6.266, 7.395, -7.299], [0.01, 5.905, -7.322], [-2.099, 7.353, -7.296], [-4.197, 5.91, -7.28], [-2.087, 8.855, -5.218], [-6.262, 8.855, -5.218], [-2.087, 2.952, -5.218], [-4.174, 4.428, -5.218], [-4.174, 10.331, -5.218], [0.0, 4.428, -5.218], [-4.174, 5.904, -3.131], [-4.174, 11.807, -3.131], [0.0, 5.904, -3.131], [-2.087, 7.38, -3.131], [-6.262, 7.38, -3.131], [2.087, 7.38, -3.131], [-2.087, 8.855, -1.044], [-6.262, 8.855, -1.044], [-2.087, 2.952, -1.044], [-4.174, 4.428, -1.044], [-4.174, 10.331, -1.044], [0.0, 4.428, -1.044], [-4.174, 5.904, 1.044], [-8.349, 5.904, 1.044], [0.0, 5.904, 1.044], [-2.087, 7.38, 1.044], [-6.262, 7.38, 1.044], [2.087, 7.38, 1.044], [-2.087, 8.855, 3.131], [-6.262, 8.855, 3.131], [-2.087, 2.952, 3.131], [-4.174, 4.428, 3.131], [-4.174, 10.331, 3.131], [0.0, 4.428, 3.131], [-4.174, 5.904, 5.218], [-8.349, 5.904, 5.218], [0.0, 5.904, 5.218], [-2.087, 7.38, 5.218], [-6.262, 7.38, 5.218], [2.087, 7.38, 5.218], [-4.136, 10.345, 7.156], [-2.057, 8.918, 7.218], [-0.036, 4.23, 7.244], [-4.146, 4.438, 7.343], [-6.167, 8.83, 7.358], [-2.14, 2.774, 7.425], [0.073, 5.379, 9.47], [1.993, 7.03, 9.382], [-4.288, 11.241, 9.512], [-4.842, 5.481, 9.562], [-2.786, 8.626, 9.751], [-5.035, 8.25, 9.74], [-2.243, 6.46, 10.201], [-0.176, 2.208, 10.682], [-2.255, 10.274, 11.458], [-2.286, 1.717, 11.721], [-5.203, 9.49, 11.899], [-0.633, 6.312, 11.927], [-3.412, 5.278, 11.892], [-5.355, 6.843, 12.036], [-1.248, 3.957, 12.073], [0.05, 0.158, 12.093], [-2.786, 7.891, 12.135], [-4.174, 3.028, 12.19], [1.529, 5.364, 12.214], [1.077, 2.667, 12.479], [-6.896, 6.61, 13.992], [-1.326, 8.483, 13.993], [0.195, 4.422, 14.023], [-2.753, 3.506, 14.058], [2.841, 5.552, 14.069], [-3.414, 9.974, 14.045], [-4.09, 7.465, 14.114], [-1.986, 5.945, 14.116], [-4.818, 5.044, 14.161], [0.731, 6.985, 14.211], [-0.72, 2.064, 14.28], [-6.001, 8.997, 14.426], [-3.385, 5.512, 16.232], [-2.688, 7.962, 16.268], [0.784, 2.565, 16.278], [1.481, 5.016, 16.292], [-6.197, 4.541, 16.194], [-5.476, 6.988, 16.284], [-0.619, 6.48, 16.227], [-4.11, 3.062, 16.244], [-2.029, 1.568, 16.299], [-1.312, 4.032, 16.254], [-4.709, 9.488, 16.325], [-8.243, 6.041, 16.264], [-2.701, 3.548, 18.388], [-2.003, 6.006, 18.394], [-6.864, 6.496, 18.396], [-6.17, 8.967, 18.41], [-1.304, 8.471, 18.375], [-4.784, 5.02, 18.362], [0.075, 4.528, 18.388], [0.768, 6.982, 18.407], [2.89, 5.52, 18.394], [-0.609, 2.076, 18.416], [-4.089, 7.478, 18.398], [-3.365, 9.944, 18.438], [-2.01, 1.584, 20.534], [-1.31, 4.043, 20.524], [-6.158, 4.536, 20.544], [-5.487, 6.992, 20.532], [-0.603, 6.502, 20.539], [-4.091, 3.051, 20.508], [0.788, 2.569, 20.536], [1.486, 5.029, 20.5], [-4.782, 9.451, 20.546], [-8.248, 6.011, 20.518], [-3.406, 5.516, 20.527], [-2.693, 7.975, 20.511]]}}, {"contact_face": "(110)", "contact_strains_percent": [-1.0, -1.0], "area_angstrom2": 49.3, "formula": "Al28In28P28Ru28", "electron_barrier_eV": 0.49, "hole_barrier_eV": 0.85, "interface_energy_J_per_m2": 0.78, "k_mesh": [4, 4, 1], "largest_force_eV_per_angstrom": 0.045, "relaxation_settled": true, "thickest_mixed_layer_angstrom": 0.0, "contact_atoms": 56, "contact_atoms_over_3.6_angstrom_from_the_semiconductors": 40, "structure_from_the_learned_potential": {"lattice_angstrom": [[4.174, 5.904, 0.0], [-4.174, 5.904, 0.0], [2.062, 2.938, 43.602]], "species": ["Al", "Al", "Ru", "Ru", "Ru", "Ru", "Al", "Al", "Al", "Al", "Al", "Al", "Ru", "Ru", "Ru", "Ru", "P", "P", "In", "In", "In", "In", "P", "P", "P", "P", "In", "In", "In", "In", "P", "P", "In", "In", "P", "P", "In", "In", "P", "P", "In", "In", "P", "P", "In", "In", "P", "P", "In", "In", "P", "P", "In", "In", "P", "P", "P", "P", "In", "In", "In", "In", "P", "P", "P", "P", "In", "In", "In", "In", "P", "P", "Ru", "Ru", "Ru", "Ru", "Al", "Al", "Al", "Al", "Al", "Al", "Ru", "Ru", "Ru", "Ru", "Al", "Al", "Ru", "Al", "Ru", "Al", "Ru", "Al", "Ru", "Al", "Ru", "Al", "Ru", "Al", "Ru", "Al", "Ru", "Al", "Ru", "Al", "Ru", "Al", "Ru", "Al", "Ru", "Al"], "cartesian_positions_angstrom": [[-0.843, 7.926, -17.581], [-0.843, 2.022, -17.581], [1.244, 9.4, -17.562], [1.244, 3.496, -17.562], [1.243, 6.453, -17.56], [-2.931, 6.453, -17.56], [3.331, 4.977, -17.541], [-0.844, 4.977, -17.541], [1.234, 4.974, -15.517], [-2.941, 4.974, -15.517], [1.25, 7.926, -15.509], [1.25, 2.022, -15.508], [-0.845, 9.42, -15.32], [-0.845, 3.517, -15.32], [3.327, 6.431, -15.306], [-0.848, 6.431, -15.305], [3.149, 4.961, -13.537], [-1.026, 4.961, -13.537], [-0.682, 2.082, -13.06], [-0.681, 7.986, -13.059], [0.993, 5.202, -11.793], [-3.182, 5.203, -11.793], [-2.7, 7.751, -11.542], [1.475, 7.749, -11.542], [-0.03, 10.356, -9.449], [-0.03, 4.452, -9.448], [2.029, 2.94, -9.302], [2.029, 8.844, -9.302], [0.01, 11.785, -7.34], [0.01, 5.882, -7.34], [2.1, 7.343, -7.269], [-2.075, 7.343, -7.269], [-2.087, 8.855, -5.218], [-2.087, 2.952, -5.218], [0.0, 10.331, -5.218], [0.0, 4.428, -5.218], [-4.174, 5.904, -3.131], [0.0, 5.904, -3.131], [-2.087, 7.38, -3.131], [2.087, 7.38, -3.131], [-2.087, 8.855, -1.044], [-2.087, 2.952, -1.044], [0.0, 10.331, -1.044], [0.0, 4.428, -1.044], [-4.174, 5.904, 1.044], [0.0, 5.904, 1.044], [-2.087, 7.38, 1.044], [2.087, 7.38, 1.044], [-2.087, 8.855, 3.131], [-2.087, 2.952, 3.131], [0.0, 10.331, 3.131], [0.0, 4.428, 3.131], [-4.174, 5.904, 5.218], [0.0, 5.904, 5.218], [-2.087, 7.38, 5.218], [2.087, 7.38, 5.218], [0.001, 4.388, 7.267], [0.002, 10.292, 7.268], [-2.088, 8.832, 7.341], [2.086, 8.831, 7.341], [4.105, 5.885, 9.304], [-0.07, 5.885, 9.303], [-2.129, 7.396, 9.444], [2.045, 7.396, 9.445], [-0.638, 4.789, 11.538], [-0.638, 10.693, 11.539], [-1.119, 2.244, 11.79], [-1.12, 8.148, 11.79], [-2.794, 5.025, 13.055], [1.38, 5.025, 13.055], [1.036, 7.898, 13.53], [1.036, 1.995, 13.53], [1.219, 9.37, 15.299], [1.219, 3.467, 15.299], [1.22, 6.457, 15.318], [-2.954, 6.457, 15.318], [3.316, 4.961, 15.502], [-0.859, 4.961, 15.502], [-0.875, 7.914, 15.511], [-0.875, 2.01, 15.511], [1.22, 2.013, 17.533], [1.22, 7.916, 17.533], [-0.867, 9.393, 17.555], [-0.867, 3.489, 17.555], [-0.866, 6.436, 17.558], [3.308, 6.436, 17.558], [1.221, 4.961, 17.573], [-2.953, 4.961, 17.573], [-2.953, 6.441, 19.676], [-0.866, 4.962, 19.68], [1.222, 3.484, 19.674], [-0.866, 7.914, 19.676], [1.222, 6.441, 19.676], [3.309, 4.962, 19.68], [1.222, 9.388, 19.674], [-0.866, 2.011, 19.676], [3.308, 6.438, 21.799], [-2.954, 4.962, 21.798], [-0.866, 3.486, 21.799], [1.22, 2.011, 21.798], [-0.866, 6.438, 21.799], [1.22, 4.962, 21.798], [-0.866, 9.39, 21.799], [1.22, 7.914, 21.798], [1.22, 6.44, 23.922], [3.307, 4.962, 23.916], [1.22, 9.387, 23.923], [-0.867, 2.01, 23.92], [-2.954, 6.44, 23.922], [-0.867, 4.962, 23.916], [1.22, 3.483, 23.923], [-0.867, 7.914, 23.92]]}, "structure_relaxed_in_r2scan": {"lattice_angstrom": [[4.174, 5.904, 0.0], [-4.174, 5.904, 0.0], [2.064, 2.941, 43.62]], "species": ["Al", "Al", "Ru", "Ru", "Ru", "Ru", "Al", "Al", "Al", "Al", "Al", "Al", "Ru", "Ru", "Ru", "Ru", "P", "P", "In", "In", "In", "In", "P", "P", "P", "P", "In", "In", "In", "In", "P", "P", "In", "In", "P", "P", "In", "In", "P", "P", "In", "In", "P", "P", "In", "In", "P", "P", "In", "In", "P", "P", "In", "In", "P", "P", "P", "P", "In", "In", "In", "In", "P", "P", "P", "P", "In", "In", "In", "In", "P", "P", "Ru", "Ru", "Ru", "Ru", "Al", "Al", "Al", "Al", "Al", "Al", "Ru", "Ru", "Ru", "Ru", "Al", "Al", "Ru", "Al", "Ru", "Al", "Ru", "Al", "Ru", "Al", "Ru", "Al", "Ru", "Al", "Ru", "Al", "Ru", "Al", "Ru", "Al", "Ru", "Al", "Ru", "Al", "Ru", "Al"], "cartesian_positions_angstrom": [[-0.845, 7.923, -17.55], [-0.845, 2.02, -17.55], [1.243, 9.4, -17.572], [1.243, 3.496, -17.572], [1.241, 6.453, -17.571], [-2.933, 6.453, -17.571], [3.331, 4.976, -17.518], [-0.844, 4.976, -17.518], [1.231, 4.972, -15.505], [-2.943, 4.972, -15.505], [1.242, 7.926, -15.497], [1.242, 2.022, -15.497], [-0.849, 9.427, -15.319], [-0.849, 3.523, -15.319], [3.322, 6.418, -15.305], [-0.852, 6.418, -15.305], [3.168, 4.96, -13.498], [-1.007, 4.96, -13.498], [-0.663, 2.068, -13.06], [-0.663, 7.972, -13.06], [1.014, 5.19, -11.772], [-3.161, 5.19, -11.772], [-2.684, 7.742, -11.56], [1.49, 7.742, -11.56], [-0.03, 10.357, -9.449], [-0.03, 4.454, -9.448], [2.025, 2.937, -9.305], [2.025, 8.84, -9.305], [0.018, 11.784, -7.336], [0.018, 5.88, -7.336], [2.106, 7.349, -7.272], [-2.069, 7.348, -7.272], [-2.087, 8.855, -5.218], [-2.087, 2.952, -5.218], [0.0, 10.331, -5.218], [0.0, 4.428, -5.218], [-4.174, 5.904, -3.131], [0.0, 5.904, -3.131], [-2.087, 7.38, -3.131], [2.087, 7.38, -3.131], [-2.087, 8.855, -1.044], [-2.087, 2.952, -1.044], [0.0, 10.331, -1.044], [0.0, 4.428, -1.044], [-4.174, 5.904, 1.044], [0.0, 5.904, 1.044], [-2.087, 7.38, 1.044], [2.087, 7.38, 1.044], [-2.087, 8.855, 3.131], [-2.087, 2.952, 3.131], [0.0, 10.331, 3.131], [0.0, 4.428, 3.131], [-4.174, 5.904, 5.218], [0.0, 5.904, 5.218], [-2.087, 7.38, 5.218], [2.087, 7.38, 5.218], [0.009, 4.394, 7.27], [0.009, 10.298, 7.27], [-2.078, 8.83, 7.336], [2.096, 8.83, 7.336], [4.098, 5.884, 9.303], [-0.077, 5.884, 9.303], [-2.132, 7.4, 9.445], [2.042, 7.4, 9.445], [-0.62, 4.782, 11.554], [-0.62, 10.686, 11.554], [-1.095, 2.23, 11.768], [-1.095, 8.134, 11.768], [-2.773, 5.01, 13.054], [1.401, 5.01, 13.054], [1.057, 7.901, 13.492], [1.057, 1.998, 13.491], [1.211, 9.359, 15.298], [1.211, 3.456, 15.298], [1.214, 6.464, 15.313], [-2.96, 6.464, 15.313], [3.305, 4.963, 15.49], [-0.869, 4.963, 15.49], [-0.879, 7.912, 15.498], [-0.879, 2.009, 15.498], [1.22, 2.013, 17.511], [1.22, 7.917, 17.511], [-0.87, 9.393, 17.563], [-0.87, 3.49, 17.563], [-0.868, 6.437, 17.565], [3.306, 6.437, 17.565], [1.218, 4.96, 17.542], [-2.956, 4.96, 17.542], [-2.954, 6.443, 19.669], [-0.866, 4.962, 19.682], [1.221, 3.482, 19.669], [-0.867, 7.915, 19.681], [1.22, 6.443, 19.669], [3.308, 4.962, 19.682], [1.221, 9.386, 19.668], [-0.867, 2.012, 19.681], [3.304, 6.439, 21.806], [-2.959, 4.962, 21.805], [-0.871, 3.487, 21.806], [1.217, 2.011, 21.805], [-0.87, 6.439, 21.806], [1.216, 4.962, 21.805], [-0.871, 9.39, 21.806], [1.217, 7.915, 21.805], [1.22, 6.443, 23.943], [3.308, 4.963, 23.93], [1.221, 9.386, 23.943], [-0.867, 2.012, 23.931], [-2.954, 6.443, 23.943], [-0.867, 4.963, 23.93], [1.221, 3.482, 23.943], [-0.867, 7.915, 23.931]]}}, {"contact_face": "(100)", "contact_strains_percent": [5.0, -1.0], "area_angstrom2": 73.9, "formula": "Al39In42P45Ru32", "electron_barrier_eV": 0.51, "hole_barrier_eV": 0.82, "interface_energy_J_per_m2": 0.9, "rough_electron_barriers_at_the_semiconductors_upper_and_lower_faces_from_the_field_in_its_middle_eV": [0.6, 0.42], "k_mesh": [4, 2, 1], "largest_force_eV_per_angstrom": 0.115, "relaxation_settled": true, "thickest_mixed_layer_angstrom": 0.3, "contact_atoms": 71, "contact_atoms_over_3.6_angstrom_from_the_semiconductors": 49, "structure_from_the_learned_potential": {"lattice_angstrom": [[0.0, 5.904, 0.0], [-12.523, 0.0, 0.0], [-4.658, 0.042, 43.674]], "species": ["Al", "Al", "Al", "Al", "Al", "Al", "Al", "Al", "Ru", "Ru", "Ru", "Ru", "Ru", "Ru", "Ru", "Ru", "P", "Al", "Al", "Al", "Al", "Al", "Al", "Al", "P", "In", "P", "In", "P", "In", "In", "In", "P", "In", "P", "P", "P", "In", "P", "P", "In", "In", "P", "In", "In", "In", "P", "P", "In", "In", "In", "P", "P", "P", "In", "In", "In", "P", "P", "P", "In", "In", "In", "P", "P", "P", "In", "In", "In", "P", "P", "P", "In", "In", "In", "P", "P", "P", "In", "In", "In", "P", "P", "P", "P", "P", "In", "P", "In", "In", "In", "In", "In", "P", "P", "P", "P", "P", "P", "In", "In", "In", "In", "In", "P", "In", "P", "P", "P", "P", "Al", "Al", "Al", "Al", "Al", "Al", "Al", "Al", "Ru", "Ru", "Ru", "Ru", "Ru", "Ru", "Ru", "Ru", "Al", "Al", "Al", "Al", "Al", "Al", "Al", "Al", "Ru", "Ru", "Ru", "Ru", "Ru", "Ru", "Ru", "Ru", "Al", "Al", "Al", "Al", "Al", "Al", "Al", "Al", "Ru", "Ru", "Ru", "Ru", "Ru", "Ru", "Ru", "Ru"], "cartesian_positions_angstrom": [[-5.783, 2.063, -18.89], [-2.634, 5.018, -18.84], [-2.628, 2.059, -18.829], [-12.01, 2.05, -18.796], [-12.017, 5.011, -18.796], [-5.771, 5.021, -18.804], [-8.874, 5.015, -18.777], [-8.872, 2.056, -18.769], [-1.089, 3.548, -17.313], [-4.246, 3.507, -17.306], [-4.24, 0.642, -17.305], [-1.082, 0.551, -17.286], [-10.451, 3.557, -17.248], [-10.452, 0.531, -17.226], [-7.246, 3.523, -17.198], [-7.253, 0.615, -17.177], [-5.731, 2.063, -16.157], [-12.031, 2.052, -16.053], [-8.963, 2.054, -16.013], [-2.577, 2.028, -16.014], [-2.735, 5.016, -15.979], [-5.63, 5.066, -15.898], [-8.814, 5.034, -15.859], [-12.1, 5.019, -15.859], [-4.188, 4.69, -13.797], [-6.125, 2.876, -13.648], [-8.338, 4.339, -13.591], [-2.078, 2.878, -13.552], [-12.499, 4.431, -13.531], [-10.459, 2.869, -13.505], [-4.162, 0.028, -11.537], [-8.329, 5.863, -11.526], [-6.254, 1.479, -11.517], [0.005, 5.909, -11.455], [-10.41, 1.427, -11.417], [-2.08, 1.498, -11.411], [-4.172, 4.44, -9.442], [-6.254, 2.956, -9.413], [-8.328, 4.435, -9.401], [0.008, 4.426, -9.372], [-10.42, 2.965, -9.37], [-2.085, 2.972, -9.341], [-6.253, 1.48, -7.322], [-4.181, 5.892, -7.32], [-8.338, 5.906, -7.306], [-12.515, 5.911, -7.297], [-10.425, 1.472, -7.298], [-2.092, 1.461, -7.289], [-10.436, 2.952, -5.218], [-6.262, 2.952, -5.218], [-2.087, 2.952, -5.218], [0.0, 4.428, -5.218], [-8.349, 4.428, -5.218], [-4.174, 4.428, -5.218], [-8.349, 0.0, -3.131], [-4.174, 0.0, -3.131], [0.0, 0.0, -3.131], [-10.436, 1.476, -3.131], [-6.262, 1.476, -3.131], [-2.087, 1.476, -3.131], [-6.262, 2.952, -1.044], [-2.087, 2.952, -1.044], [-10.436, 2.952, -1.044], [-8.349, 4.428, -1.044], [-4.174, 4.428, -1.044], [0.0, 4.428, -1.044], [-4.174, 0.0, 1.044], [0.0, 0.0, 1.044], [-8.349, 0.0, 1.044], [-6.262, 1.476, 1.044], [-2.087, 1.476, 1.044], [-10.436, 1.476, 1.044], [-2.087, 2.952, 3.131], [-10.436, 2.952, 3.131], [-6.262, 2.952, 3.131], [-4.174, 4.428, 3.131], [0.0, 4.428, 3.131], [-8.349, 4.428, 3.131], [0.0, 0.0, 5.218], [-8.349, 0.0, 5.218], [-4.174, 0.0, 5.218], [-2.087, 1.476, 5.218], [-10.436, 1.476, 5.218], [-6.262, 1.476, 5.218], [-8.346, 4.408, 7.274], [-0.012, 4.41, 7.276], [-10.443, 2.948, 7.318], [-4.178, 4.428, 7.312], [-2.105, 2.938, 7.331], [-6.254, 2.938, 7.33], [-8.351, 0.019, 9.322], [-0.017, 0.019, 9.325], [-4.182, 5.886, 9.421], [-10.444, 1.48, 9.412], [-6.256, 1.477, 9.436], [-2.107, 1.48, 9.441], [-8.345, 4.395, 11.347], [-0.025, 4.404, 11.357], [-4.186, 4.417, 11.517], [-10.45, 2.964, 11.54], [-6.272, 2.925, 11.581], [-2.098, 2.93, 11.586], [-8.348, 0.045, 13.342], [-0.033, 0.053, 13.358], [-10.446, 1.457, 13.637], [-4.188, 5.8, 13.673], [-6.28, 1.509, 13.736], [-2.099, 1.532, 13.755], [-12.21, 3.849, 14.928], [-8.628, 3.849, 14.932], [-10.417, 2.049, 16.036], [-7.109, 2.109, 16.059], [-1.194, 2.113, 16.069], [-10.418, 5.077, 16.15], [-4.149, 5.029, 16.26], [-7.133, 5.093, 16.272], [-1.168, 5.095, 16.279], [-4.14, 2.106, 16.323], [-8.825, 3.558, 17.418], [-12.006, 3.56, 17.421], [-8.83, 0.646, 17.48], [-12.001, 0.647, 17.486], [-5.697, 0.639, 17.599], [-5.69, 3.566, 17.596], [-2.601, 0.638, 17.608], [-2.61, 3.57, 17.606], [-10.419, 5.043, 18.974], [-10.418, 2.114, 18.981], [-7.301, 2.11, 19.036], [-1.001, 2.111, 19.044], [-7.306, 5.049, 19.046], [-0.994, 5.049, 19.054], [-4.15, 5.06, 19.104], [-4.148, 2.107, 19.132], [-5.731, 3.583, 20.521], [-2.569, 3.583, 20.529], [-11.969, 3.578, 20.466], [-8.867, 3.579, 20.454], [-5.73, 0.628, 20.524], [-2.569, 0.628, 20.532], [-11.968, 0.626, 20.467], [-8.868, 0.626, 20.455], [-7.31, 5.056, 21.95], [-4.139, 5.055, 21.983], [-1.001, 5.055, 21.967], [-10.425, 5.055, 21.944], [-7.313, 2.104, 21.95], [-4.139, 2.104, 21.983], [-0.997, 2.104, 21.97], [-10.425, 2.104, 21.936], [-5.718, 3.576, 23.425], [-2.575, 3.576, 23.46], [-11.99, 3.586, 23.442], [-8.858, 3.584, 23.412], [-5.718, 0.628, 23.426], [-2.575, 0.626, 23.458], [-11.99, 0.622, 23.442], [-8.858, 0.624, 23.41]]}, "structure_relaxed_in_r2scan": {"lattice_angstrom": [[0.0, 5.904, 0.0], [-12.523, 0.0, 0.0], [-4.641, 0.004, 43.69]], "species": ["Al", "Al", "Al", "Al", "Al", "Al", "Al", "Al", "Ru", "Ru", "Ru", "Ru", "Ru", "Ru", "Ru", "Ru", "P", "Al", "Al", "Al", "Al", "Al", "Al", "Al", "P", "In", "P", "In", "P", "In", "In", "In", "P", "In", "P", "P", "P", "In", "P", "P", "In", "In", "P", "In", "In", "In", "P", "P", "In", "In", "In", "P", "P", "P", "In", "In", "In", "P", "P", "P", "In", "In", "In", "P", "P", "P", "In", "In", "In", "P", "P", "P", "In", "In", "In", "P", "P", "P", "In", "In", "In", "P", "P", "P", "P", "P", "In", "P", "In", "In", "In", "In", "In", "P", "P", "P", "P", "P", "P", "In", "In", "In", "In", "In", "P", "In", "P", "P", "P", "P", "Al", "Al", "Al", "Al", "Al", "Al", "Al", "Al", "Ru", "Ru", "Ru", "Ru", "Ru", "Ru", "Ru", "Ru", "Al", "Al", "Al", "Al", "Al", "Al", "Al", "Al", "Ru", "Ru", "Ru", "Ru", "Ru", "Ru", "Ru", "Ru", "Al", "Al", "Al", "Al", "Al", "Al", "Al", "Al", "Ru", "Ru", "Ru", "Ru", "Ru", "Ru", "Ru", "Ru"], "cartesian_positions_angstrom": [[-5.811, 2.064, -18.92], [-2.708, 5.038, -18.857], [-2.658, 2.06, -18.852], [-12.02, 2.057, -18.803], [-11.978, 5.022, -18.789], [-5.773, 5.039, -18.837], [-8.89, 5.03, -18.768], [-8.851, 2.06, -18.785], [-1.119, 3.584, -17.357], [-4.262, 3.504, -17.35], [-4.259, 0.683, -17.332], [-1.113, 0.531, -17.311], [-10.456, 3.552, -17.189], [-10.453, 0.554, -17.199], [-7.24, 3.546, -17.257], [-7.239, 0.614, -17.197], [-5.76, 2.095, -16.112], [-12.111, 2.053, -16.124], [-8.885, 2.065, -16.066], [-2.576, 2.045, -16.018], [-2.828, 5.025, -16.003], [-5.608, 5.075, -15.918], [-8.762, 5.022, -15.861], [-12.125, 5.016, -15.87], [-4.216, 4.732, -13.81], [-6.049, 2.812, -13.62], [-8.278, 4.307, -13.604], [-2.131, 2.839, -13.542], [-12.548, 4.44, -13.552], [-10.465, 2.992, -13.494], [-4.167, 0.007, -11.522], [-8.317, 5.842, -11.537], [-6.252, 1.468, -11.475], [-0.011, 5.903, -11.464], [-10.412, 1.412, -11.504], [-2.092, 1.488, -11.386], [-4.174, 4.432, -9.419], [-6.258, 2.957, -9.39], [-8.34, 4.431, -9.404], [0.013, 4.416, -9.387], [-10.418, 2.941, -9.421], [-2.088, 2.966, -9.327], [-6.261, 1.476, -7.308], [-4.181, 5.896, -7.315], [-8.347, 5.902, -7.308], [-12.508, 5.901, -7.304], [-10.428, 1.48, -7.317], [-2.085, 1.457, -7.28], [-10.436, 2.952, -5.218], [-6.262, 2.952, -5.218], [-2.087, 2.952, -5.218], [0.0, 4.428, -5.218], [-8.349, 4.428, -5.218], [-4.174, 4.428, -5.218], [-8.349, 0.0, -3.131], [-4.174, 0.0, -3.131], [0.0, 0.0, -3.131], [-10.436, 1.476, -3.131], [-6.262, 1.476, -3.131], [-2.087, 1.476, -3.131], [-6.262, 2.952, -1.044], [-2.087, 2.952, -1.044], [-10.436, 2.952, -1.044], [-8.349, 4.428, -1.044], [-4.174, 4.428, -1.044], [0.0, 4.428, -1.044], [-4.174, 0.0, 1.044], [0.0, 0.0, 1.044], [-8.349, 0.0, 1.044], [-6.262, 1.476, 1.044], [-2.087, 1.476, 1.044], [-10.436, 1.476, 1.044], [-2.087, 2.952, 3.131], [-10.436, 2.952, 3.131], [-6.262, 2.952, 3.131], [-4.174, 4.428, 3.131], [0.0, 4.428, 3.131], [-8.349, 4.428, 3.131], [0.0, 0.0, 5.218], [-8.349, 0.0, 5.218], [-4.174, 0.0, 5.218], [-2.087, 1.476, 5.218], [-10.436, 1.476, 5.218], [-6.262, 1.476, 5.218], [-8.34, 4.422, 7.278], [-0.016, 4.423, 7.279], [-10.44, 2.966, 7.306], [-4.177, 4.444, 7.318], [-2.108, 2.947, 7.324], [-6.247, 2.947, 7.324], [-8.345, 0.052, 9.307], [-0.015, 0.052, 9.309], [-4.179, 5.909, 9.421], [-10.442, 1.508, 9.404], [-6.25, 1.508, 9.448], [-2.109, 1.51, 9.449], [-8.35, 4.446, 11.342], [-0.013, 4.449, 11.346], [-4.181, 4.466, 11.542], [-10.444, 3.007, 11.504], [-6.274, 2.982, 11.575], [-2.086, 2.981, 11.578], [-8.372, 0.093, 13.327], [0.01, 0.088, 13.34], [-10.441, 1.554, 13.633], [-4.186, 5.893, 13.683], [-6.33, 1.572, 13.733], [-2.036, 1.573, 13.739], [-12.217, 3.913, 14.918], [-8.617, 3.936, 14.933], [-10.413, 1.956, 16.076], [-7.072, 2.067, 16.07], [-1.243, 2.076, 16.062], [-10.425, 5.041, 16.19], [-4.154, 5.018, 16.295], [-7.086, 5.058, 16.302], [-1.206, 5.065, 16.294], [-4.144, 2.069, 16.392], [-8.798, 3.464, 17.338], [-12.035, 3.465, 17.337], [-8.814, 0.584, 17.532], [-12.019, 0.591, 17.534], [-5.697, 0.614, 17.65], [-5.685, 3.527, 17.619], [-2.598, 0.611, 17.645], [-2.613, 3.537, 17.611], [-10.423, 4.964, 18.957], [-10.42, 2.091, 18.986], [-7.303, 2.085, 19.057], [-1.01, 2.088, 19.061], [-7.304, 4.992, 19.054], [-1.002, 4.994, 19.057], [-4.141, 5.016, 19.131], [-4.135, 2.084, 19.164], [-5.732, 3.548, 20.554], [-2.56, 3.548, 20.558], [-11.978, 3.541, 20.453], [-8.86, 3.539, 20.446], [-5.727, 0.598, 20.539], [-2.568, 0.597, 20.548], [-11.965, 0.579, 20.453], [-8.872, 0.58, 20.445], [-7.316, 5.022, 21.945], [-4.125, 5.021, 21.996], [-1.002, 5.024, 21.966], [-10.427, 5.012, 21.921], [-7.315, 2.074, 21.955], [-4.135, 2.078, 22.003], [-0.981, 2.072, 21.971], [-10.434, 2.078, 21.92], [-5.713, 3.558, 23.446], [-2.561, 3.543, 23.48], [-11.99, 3.567, 23.431], [-8.866, 3.554, 23.395], [-5.713, 0.587, 23.418], [-2.561, 0.605, 23.46], [-11.982, 0.587, 23.402], [-8.866, 0.6, 23.366]]}}], "notes_on_the_results": {"notes": ["in cells 1 and 3 the two interfaces together are rich in the semiconductor's anions, as the search could choose among a face's endings and add atoms; a real contact with fewer to draw on could have another barrier", "in 1 of its 3 cells the two crystals have mixed, so the interface isn't abrupt: the barrier there is that of the mixed layer found, and not of the contact's own crystal and face, and the interface energy includes the heat of that reaction, as far as this thin cell and short search let it go", "the search could add or remove atoms at the chemical potentials given, as if from a reservoir, and the interface energy includes what that gained; had the two crystals been their only source, with pure elements left over, the same cells would give 1.23 J/m², or less if those elements reacted in turn"]}, "run_times": ["structure search with the learned potential PET-MAD, 4 runs (104 to 159 atoms): 684 to 1,197 s each on 16 vCPUs (AMD EPYC).", "r²SCAN relaxation in our DFT code, 3 runs (112 to 159 atoms): 93 to 292 s each on 16 vCPUs (AMD EPYC).", "r²SCAN single point in our DFT code (159 atoms): 903 s on 16 vCPUs (AMD EPYC).", "r²SCAN single point in our DFT code, 2 runs (112 to 158 atoms): 106 to 215 s each on 16 vCPUs (AMD EPYC)."]}